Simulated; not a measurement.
{"formula": "Sr2CdWO6", "space_group": "P2_1/c", "property": "surface energy and band edges", "of": {"face": "(0 0 1)", "terminations": ["O, with 2 Sr at 0.18 Å beneath it as cut", "2 O, with CdW at 0.35 Å beneath it as cut"]}, "method": {"name": "r²SCAN on a slab, with HSE06 for the band edges that are marked so", "program": "dft", "known_error": "In our tests on ten faces, ionisation energies were on average 0.4 eV off in HSE06 and 0.8 in r²SCAN, and up to 1.1 and 1.7 too low (MgO), and seven faces' affinities 0.3 and 0.4 eV off on average, and up to 0.9 and 1.2; the surface energy is untested."}, "notes": ["The band edges are the crystal's own, and leave out the face's states in the gap, which either side may hold.", "The cut breaks 17.9 Sr–O (2.52 to 2.88 Å), 3.0 Cd–O (2.27 Å) and 3.0 W–O (1.92 Å) bonds per nm², for the two new faces together.", "The slab's two sides differ, so its energy and stress are their means, and any pair of numbers is in the order of the terminations.", "The slab is bare and stoichiometric. A learned potential (PET-OMat) chose its cut and starting positions, from which r²SCAN relaxed it, with its middle held. A reconstruction may have been missed.", "The remaining notes are on the crystal's structure and ground state.", "In a wide-gap oxide of Ti, V, Nb, Ta, Mo or W, the gap in r²SCAN is typically 0 to 15% below the measured edge of absorption, by our tests.", "With spin–orbit coupling a gap in r²SCAN is usually too narrow, so it needn't be nearer the real one than the gap without."], "structure": {"cell": {"a": 5.734, "b": 5.853, "c": 9.958, "beta": 125.19}, "sites": [["Sr", "4e", 0.2394, 0.0436, 0.7486], ["Cd", "2a", 0, 0, 0], ["W", "2d", 0.5, 0, 0.5], ["O", "4e", 0.1907, 0.187, 0.4609], ["O", "4e", 0.2702, 0.7314, 0.4531], ["O", "4e", 0.3536, 0.0266, 0.2718]], "relaxed_in": "r²SCAN", "starting_structure": "a calculated one from the Materials Project", "slab": {"atoms": 60, "thickness_A": 24.4, "surface_cell": {"a": 5.73, "b": 5.85, "gamma": 90.0}}}, "values": {"mean_surface_energy_J_per_m2": 1.15, "ionisation_energy_eV": [4.61, 6.55], "electron_affinity_eV": [0.95, 2.9], "ionisation_energy_hse06_eV": [5.3, 7.2], "electron_affinity_hse06_eV": [0.6, 2.5], "filled_surface_states_above_valence_top_eV": 0.5, "mean_tensile_surface_stress_averaged_over_directions_N_per_m": 1.1, "outer_atoms_move_out_from_slab_middle_A": [{"O": 0.0}, {"O": {"least": -0.22, "greatest": 0.11}}]}, "ground_state": {"method": "r²SCAN", "program": "dft", "energy_above_hull_meV_per_atom": 0, "magnetic_order": "none"}, "notes_on_the_results": {"notes": ["The values leave out spin–orbit coupling, which takes the crystal's gap from 3.66 to 3.53 eV, and can move both band edges.", "Another cut of this face gives 1.27 J/m²."]}, "run_times": {"this_property": ["The learned potential PET-OMat, first guess at the structure, which DFT may not use (20 atoms): 7 s on 4 vCPUs (Intel Xeon).", "The learned potential PET-OMat, screening and relaxations of candidate slabs, 3 runs (at most 128 atoms): from 93 s (1 face) to 8.8 min (14 faces) on 16 vCPUs, summing to 14 min.", "r²SCAN relaxation in a fixed cell, 7 runs (cell with vacuum): from 23 s (40 atoms, 6 k-points, 8 steps) to 39 s (60 atoms, 6 k-points, 8 steps) on 16 vCPUs, summing to 3.8 min.", "r²SCAN single point, 9 runs (cell with vacuum): from 18 s (40 atoms, 9 k-points) to 75 s (40 atoms, 16 k-points) on 16 vCPUs, summing to 5.1 min.", "r²SCAN single point, 5 runs: from 18 s (20 atoms, 60 k-points) to 49 s (40 atoms, 9 k-points, cell with vacuum) on 4 vCPUs (Intel Xeon), summing to 2.6 min.", "r²SCAN single point with band energies, 3 runs (60 atoms, cell with vacuum): from 1.7 min (16 k-points, bands at 38 k-points) to 3.0 min (12 k-points, bands at 29 k-points) on 16 vCPUs, summing to 6.7 min.", "r²SCAN single point with band energies, 2 runs (20 atoms, bands at 1 k-point): 13 s (24 k-points) and 14 s (36 k-points) on 4 vCPUs (Intel Xeon).", "HSE06 single point with band energies (20 atoms, 24 k-points, bands at 6 k-points): 19 s on 16 vCPUs (AMD EPYC).", "HSE06 single point, 3 runs (40 atoms, cell with vacuum): from 68 s to 97 s (both of those: 9 k-points) on 16 vCPUs, summing to 3.9 min.", "Together these used 9.3 vCPU-hours.", "These runs were for 4 cuts of its faces together."]}}